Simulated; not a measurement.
{"formula": "Mg(OH)2", "space_group": "P-3m1", "property": "Bader charges", "method": {"name": "r²SCAN+rVV10, with Bader's analysis of the density", "program": "our DFT code", "known_error": "In our tests on over 100 crystals, our DFT code's and VASP's mean charges of an element differed by 0.01 e in the median, and by about 0.3 e at most, in perchlorates, where our DFT code's match a calculation with all the electrons."}, "notes": ["A Bader charge is not an oxidation state: in a salt it's usually smaller, and in an alloy it also counts how the atoms share the space.", "Our own script averages the atoms' charges, and gives any maximum of the density on a bond between two like atoms of a non-metal or metalloid to those atoms.", "The remaining notes are on the crystal's structure and ground state.", "The gap in r²SCAN+rVV10 is typically 20 to 30% too narrow, by our tests."], "caution": "The crystal's structure or ground state is in some doubt; see the notes after the results.", "values": {"mean_charges_e": {"Mg": 1.76, "O": -1.45, "H": 0.57}, "mean_basin_volumes_Å3": {"Mg": 4.6, "O": 15.3, "H": 2.0}}, "structure": {"cell": {"a": 3.134, "c": 4.612}, "sites": [["Mg", "1a", 0, 0, 0], ["O", "2d", "1/3", "2/3", 0.2249], ["H", "2d", "1/3", "2/3", 0.4333]], "relaxed_in": "r²SCAN+rVV10", "starting_structure": "a measured one from the Crystallography Open Database"}, "ground_state": {"method": "r²SCAN+rVV10", "program": "our DFT code", "energy_above_hull_meV_per_atom": 0, "magnetic_order": "none"}, "notes_on_the_results": {"notes": ["The remaining notes are on the crystal's structure and ground state.", "Learned potentials relaxed some other structures of this formula and put them higher, and DFT didn't calculate them, so one may still be lower."]}, "run_times": {"this_property": ["Our DFT code, r²SCAN+rVV10 single point with Bader charges (5 atoms, 1,176 k-points): 5 s on 4 vCPUs (AMD EPYC)."]}}